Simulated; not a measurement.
{"material": "amorphous SiO₂/largely crystalline HfO₂ with an oxide layer of 75% Nb and 25% Th", "family": "dipole layers between amorphous silica and largely crystalline hafnia", "design": {"dopant": "Nb", "codopant": "Th", "share": 25}, "added_cations_1e14_per_cm2": {"Nb": 5.44, "Th": 1.81}, "method": "Learned potentials made this structure. NEP89 quenched the two films, and PET-MAD relaxed them, and then, with every mass set to 25 u, melted the middle of the stack at 5000 K, held it at 3200 K for 4.5 ps, cooled it to 1400 K in 9 ps and then to 100 K, and relaxed it. r²SCAN at 500 eV (PAW, Γ point, dipole correction) then relaxed it for up to 12 steps, towards 0.12 eV/Å. Atoms tagged 0 stayed where the potentials put them, and those tagged 2 moved as one body. The undoped stacks' and crystalline oxides' values were calculated beforehand in the DFT code, with the same PAW files. A threshold shift is the vacuum step of a blank, which is the same stack with a layer of HfO₂, less this stack's.", "check_against_measurements": "This method missed its check: for six elements, differences between mean shifts were 0.32 V off, where 0.25 was allowed and predicting no change gives 0.44. That supports a large change's direction, and not its size. The other quantities are unchecked. No measured shift was compared for Nb. No measured shift was compared for Th.", "limits": "There is no silicon channel, gate metal or fixed charge, and the layer was put at the interface by hand. The potentials have no explicit long-range electrostatics. PET-MAD's energies favour large dipoles more than r²SCAN's do, so it probably exaggerates differences between layers. The slab's free faces can set its gap. The melt's height is fixed by an assumed volume for each oxide, which the added thickness mostly repeats.", "note": "This is one small glass. Its step scatters from glass to glass by 0.6 to 1.2 V, depending on the layer, so only the mean of many is a prediction. A state's shares are as the DFT code divides it among the atoms, and another division would give other shares.", "zero_of_the_shifts": "The blank only adds HfO₂ to HfO₂, which should shift nothing, yet its vacuum step lies 0.26 ± 0.05 V from that of the stack with no layer, for an unknown cause. So the zero of these shifts is unsure by about that much, and those from the blank were mostly more negative than the measured ones. This layer's mean shift is negative from the blank and positive from the stack with no layer, so the calculation doesn't show which way it moves a threshold.", "threshold_shift_of_all_cells_V": {"mean": -0.131, "standard_error": 0.058, "cells": 126, "mean_from_the_stack_with_no_layer": 0.15}, "r2SCAN": {"vacuum_step_hafnia_less_silica_eV": -1.504, "slab_gap_eV": 3.562, "highest_filled_state_shares": {"O": 0.95, "Si": 0.0, "Hf": 0.03, "Th": 0.01, "Nb": 0.02}, "lowest_empty_state_shares": {"O": 0.32, "Si": 0.01, "Hf": 0.02, "Th": 0.03, "Nb": 0.61}, "threshold_shift_V": -0.015, "largest_force_left_eV_per_angstrom": 0.118, "dopants": {"Nb": {"effective_coordination_number": 4.89, "oxygen_bond_angstrom": 1.93, "share_of_its_oxygens_on_Si": 0.25, "share_of_its_oxygens_on_Hf": 0.57}, "Th": {"effective_coordination_number": 5.82, "oxygen_bond_angstrom": 2.345, "share_of_its_oxygens_on_Si": 0.15, "share_of_its_oxygens_on_Hf": 0.69}}, "Si_O_Si_bridges": 43, "oxygens_on_one_Si": 10, "O_O_bonds": 0}, "structure_from_the_learned_potentials": {"cell_angstrom": [10.5, 10.5, 30.0], "elements": "O Si O Si O O O Si O O Si Si O O Si Si O Si O Si O O O O O O Si O O Si Si O Si O O O O O O O O O Si O Si Si Si Si O O O O O O O O Si Si O O O O Si Si O O Si O O O O Si O O Hf O Hf O O O O O O O Hf Hf O Hf O O O O O O O O O O O Hf O Hf O O O Hf Hf O Hf O Hf O O O O Hf O O O O O Hf Hf Hf O Hf O Hf O O O O O Hf Hf O Hf Hf Hf O Hf O Hf O O Th Nb O O Nb O O O O O O O Nb O O O O Th Nb Nb Nb O O O O O", "tags": "100110101110011100010110001110011100100000011001011110001000101100111110121121111111111222122111222222212111222122212121222111112221211222211122111111111111111111111111111", "positions_angstrom": [[5.934, 1.133, 12.203], [8.084, 5.656, 6.681], [2.458, 1.23, 7.877], [10.054, 0.705, 12.195], [4.131, 6.327, 10.064], [4.621, 7.228, 5.586], [2.552, 4.867, 11.591], [8.967, 0.831, 7.265], [3.642, 6.933, 12.691], [8.287, 6.385, 10.757], [3.144, 3.4, 11.361], [7.81, 8.662, 6.882], [7.625, 8.585, 8.515], [6.056, 6.782, 15.271], [3.059, 6.375, 11.3], [6.989, 9.465, 9.734], [8.011, 5.58, 8.309], [2.859, 3.557, 5.848], [8.404, 7.239, 6.354], [9.607, 7.503, 16.136], [5.014, 1.647, 7.324], [8.437, 7.992, 12.641], [9.359, 1.811, 11.247], [6.356, 9.006, 6.25], [0.539, 3.223, 8.045], [4.599, 8.04, 8.049], [6.063, 2.504, 11.335], [9.394, 4.197, 10.11], [7.367, 3.388, 11.724], [5.016, 5.669, 6.0], [3.93, 6.607, 8.475], [6.208, 9.236, 11.164], [1.236, 7.393, 9.292], [2.787, 2.551, 12.696], [9.648, 1.973, 6.316], [4.716, 5.544, 7.578], [0.379, 10.313, 11.131], [10.43, 6.488, 9.033], [6.643, 5.344, 5.916], [5.637, 10.237, 8.839], [2.336, 6.854, 8.233], [2.965, 3.714, 7.459], [6.07, 1.26, 8.47], [8.281, 7.378, 17.128], [7.811, 6.564, 12.284], [10.417, 3.417, 6.527], [4.815, 8.59, 6.52], [8.327, 9.151, 13.731], [9.85, 0.458, 8.56], [8.56, 9.767, 10.292], [9.03, 8.66, 15.094], [2.488, 2.843, 9.98], [1.77, 7.205, 10.814], [3.967, 4.629, 5.253], [7.546, 1.38, 7.823], [0.984, 8.976, 9.125], [5.781, 10.034, 12.564], [3.644, 0.997, 6.735], [3.87, 9.921, 6.305], [9.304, 4.615, 6.296], [4.756, 3.448, 11.431], [1.226, 3.705, 5.544], [9.072, 5.685, 9.531], [8.98, 3.359, 11.431], [8.76, 9.914, 6.477], [3.258, 1.998, 5.488], [10.17, 9.909, 9.725], [4.377, 9.65, 13.251], [6.132, 2.187, 9.761], [8.346, 5.585, 13.441], [6.756, 9.572, 13.827], [2.073, 2.758, 8.412], [9.906, 6.042, 15.478], [3.243, 9.161, 22.925], [8.648, 3.932, 19.532], [5.218, 5.415, 20.723], [1.49, 8.047, 23.211], [1.481, 7.394, 21.13], [8.606, 0.187, 20.386], [8.361, 5.401, 20.935], [10.18, 8.236, 19.344], [6.863, 2.737, 19.158], [6.909, 5.342, 18.91], [0.333, 8.193, 16.915], [3.293, 1.291, 20.536], [3.329, 6.675, 20.647], [4.942, 2.65, 20.892], [10.241, 0.134, 24.314], [8.49, 4.232, 24.74], [4.989, 4.231, 24.747], [10.453, 5.185, 19.548], [8.492, 1.426, 24.689], [1.493, 9.486, 24.737], [1.64, 10.466, 20.374], [1.805, 4.806, 17.332], [4.63, 5.569, 17.769], [10.24, 9.162, 22.924], [8.49, 9.484, 24.74], [4.99, 6.674, 24.69], [3.242, 5.381, 24.316], [10.238, 1.384, 22.729], [3.243, 0.131, 24.316], [1.488, 6.676, 24.682], [8.499, 2.61, 21.101], [1.487, 1.427, 24.686], [10.43, 1.149, 20.44], [10.068, 6.792, 20.67], [1.593, 2.545, 20.986], [6.741, 0.132, 24.316], [3.243, 3.912, 22.925], [8.489, 2.796, 23.214], [6.516, 10.476, 18.968], [6.737, 3.913, 22.926], [3.242, 1.385, 22.734], [4.991, 9.482, 24.743], [3.455, 4.854, 16.317], [6.735, 6.635, 22.734], [3.145, 8.107, 19.197], [6.738, 9.163, 22.924], [2.938, 4.902, 19.936], [10.24, 6.634, 22.729], [8.489, 8.047, 23.213], [6.739, 5.381, 24.318], [1.352, 9.128, 18.577], [8.317, 7.838, 21.141], [4.97, 9.211, 19.377], [6.63, 7.83, 19.152], [6.295, 6.803, 17.327], [1.494, 4.234, 24.739], [3.242, 6.635, 22.732], [4.994, 1.425, 24.692], [4.968, 0.069, 20.949], [8.492, 6.673, 24.684], [1.477, 3.904, 19.039], [5.104, 3.964, 19.185], [10.242, 3.91, 22.924], [4.991, 8.045, 23.215], [1.492, 2.796, 23.212], [10.242, 5.382, 24.313], [0.553, 1.309, 13.297], [6.774, 1.216, 20.582], [5.039, 7.869, 21.069], [4.99, 2.794, 23.216], [6.739, 1.387, 22.732], [7.946, 1.024, 16.961], [8.499, 9.642, 18.315], [6.807, 6.526, 20.618], [3.449, 6.668, 15.325], [4.526, 4.464, 14.409], [7.341, 2.73, 16.777], [2.495, 0.634, 15.058], [2.967, 2.838, 15.938], [0.003, 0.166, 18.486], [3.772, 0.309, 18.768], [8.567, 3.897, 17.474], [9.872, 3.828, 12.698], [6.215, 6.361, 12.447], [4.957, 6.116, 13.874], [9.006, 10.461, 13.133], [3.246, 2.65, 18.661], [5.524, 3.277, 17.082], [5.184, 8.477, 17.225], [3.89, 8.991, 15.346], [1.86, 2.197, 14.274], [3.375, 1.169, 16.997], [9.434, 4.434, 14.485], [8.028, 3.296, 15.02], [4.843, 0.548, 16.235], [10.284, 2.675, 19.131], [0.589, 3.497, 14.926], [2.504, 9.83, 16.982]]}, "structure_after_r2SCAN": {"cell_angstrom": [10.5, 10.5, 30.0], "elements": "O Si O Si O O O Si O O Si Si O O Si Si O Si O Si O O O O O O Si O O Si Si O Si O O O O O O O O O Si O Si Si Si Si O O O O O O O O Si Si O O O O Si Si O O Si O O O O Si O O Hf O Hf O O O O O O O Hf Hf O Hf O O O O O O O O O O O Hf O Hf O O O Hf Hf O Hf O Hf O O O O Hf O O O O O Hf Hf Hf O Hf O Hf O O O O O Hf Hf O Hf Hf Hf O Hf O Hf O O Th Nb O O Nb O O O O O O O Nb O O O O Th Nb Nb Nb O O O O O", "tags": "100110101110011100010110001110011100100000011001011110001000101100111110121121111111111222122111222222212111222122212121222111112221211222211122111111111111111111111111111", "positions_angstrom": [[5.916, 1.21, 12.203], [8.084, 5.656, 6.681], [2.458, 1.23, 7.877], [10.072, 0.833, 12.142], [4.143, 6.334, 10.053], [4.621, 7.228, 5.586], [2.517, 4.922, 11.539], [8.967, 0.831, 7.265], [3.688, 6.991, 12.627], [8.312, 6.664, 10.661], [3.136, 3.463, 11.34], [7.81, 8.662, 6.882], [7.625, 8.585, 8.515], [6.299, 6.89, 15.225], [3.064, 6.415, 11.276], [6.999, 9.485, 9.722], [8.011, 5.58, 8.309], [2.859, 3.557, 5.848], [8.404, 7.239, 6.354], [9.736, 7.795, 16.068], [5.014, 1.647, 7.324], [8.607, 8.19, 12.652], [9.444, 1.942, 11.158], [6.356, 9.006, 6.25], [0.539, 3.223, 8.045], [4.599, 8.04, 8.049], [6.057, 2.562, 11.316], [9.364, 4.356, 10.217], [7.362, 3.422, 11.738], [5.016, 5.669, 6.0], [3.93, 6.607, 8.475], [6.23, 9.305, 11.159], [1.233, 7.396, 9.285], [2.763, 2.687, 12.706], [9.648, 1.973, 6.316], [4.716, 5.544, 7.578], [0.365, 10.355, 11.13], [10.43, 6.488, 9.033], [6.643, 5.344, 5.916], [5.637, 10.237, 8.839], [2.336, 6.854, 8.233], [2.965, 3.714, 7.459], [6.07, 1.26, 8.47], [8.441, 7.719, 17.105], [7.92, 6.814, 12.21], [10.417, 3.417, 6.527], [4.815, 8.59, 6.52], [8.365, 9.37, 13.701], [9.85, 0.458, 8.56], [8.564, 9.788, 10.276], [9.111, 8.995, 15.081], [2.483, 2.854, 9.977], [1.773, 7.25, 10.805], [3.967, 4.629, 5.253], [7.546, 1.38, 7.823], [0.984, 8.976, 9.125], [5.788, 10.115, 12.532], [3.644, 0.997, 6.735], [3.87, 9.921, 6.305], [9.304, 4.615, 6.296], [4.747, 3.505, 11.382], [1.226, 3.705, 5.544], [9.049, 5.779, 9.533], [8.978, 3.445, 11.486], [8.76, 9.914, 6.477], [3.258, 1.998, 5.488], [10.176, 9.917, 9.725], [4.374, 9.733, 13.198], [6.142, 2.196, 9.754], [8.47, 5.734, 13.253], [6.766, 9.661, 13.799], [2.073, 2.758, 8.412], [9.94, 6.339, 15.366], [3.368, 9.613, 22.767], [8.775, 4.369, 19.344], [5.325, 5.86, 20.616], [1.616, 8.499, 23.052], [1.599, 7.87, 20.934], [8.745, 0.642, 20.229], [8.501, 5.825, 20.789], [10.243, 8.645, 19.2], [6.942, 3.131, 18.95], [7.034, 5.724, 18.816], [0.504, 8.484, 16.793], [3.432, 1.729, 20.39], [3.462, 7.11, 20.5], [5.073, 3.093, 20.776], [10.367, 0.586, 24.155], [8.616, 4.684, 24.581], [5.114, 4.683, 24.588], [10.55, 5.618, 19.351], [8.618, 1.878, 24.53], [1.619, 9.938, 24.579], [1.798, 10.899, 20.201], [2.023, 5.17, 17.173], [4.732, 6.014, 17.75], [10.366, 9.614, 22.766], [8.615, 9.936, 24.581], [5.116, 7.126, 24.531], [3.368, 5.833, 24.157], [10.364, 1.836, 22.57], [3.368, 0.583, 24.158], [1.613, 7.128, 24.524], [8.594, 3.073, 20.922], [1.612, 1.879, 24.527], [10.562, 1.589, 20.266], [10.185, 7.202, 20.515], [1.699, 2.967, 20.841], [6.867, 0.584, 24.157], [3.369, 4.364, 22.766], [8.615, 3.248, 23.055], [6.681, 10.867, 18.845], [6.862, 4.365, 22.768], [3.368, 1.837, 22.575], [5.117, 9.935, 24.584], [3.728, 5.087, 16.238], [6.861, 7.087, 22.575], [3.307, 8.547, 19.064], [6.864, 9.615, 22.765], [3.018, 5.336, 19.836], [10.366, 7.086, 22.571], [8.615, 8.499, 23.055], [6.865, 5.833, 24.159], [1.46, 9.494, 18.539], [8.441, 8.265, 20.99], [5.122, 9.632, 19.242], [6.757, 8.235, 19.029], [6.425, 7.151, 17.212], [1.619, 4.686, 24.581], [3.368, 7.087, 22.573], [5.12, 1.878, 24.533], [5.109, 0.5, 20.822], [8.618, 7.125, 24.525], [1.6, 4.337, 18.877], [5.187, 4.407, 19.111], [10.368, 4.362, 22.766], [5.116, 8.497, 23.056], [1.618, 3.248, 23.054], [10.367, 5.834, 24.154], [0.584, 1.375, 13.264], [6.909, 1.64, 20.428], [5.174, 8.308, 20.929], [5.116, 3.247, 23.058], [6.865, 1.839, 22.573], [7.979, 1.432, 16.805], [8.627, 10.037, 18.144], [6.941, 6.95, 20.485], [3.697, 6.935, 15.255], [4.707, 4.685, 14.286], [7.308, 3.102, 16.694], [2.45, 0.899, 15.08], [3.003, 3.153, 15.78], [0.123, 0.546, 18.349], [4.031, 0.797, 18.637], [8.599, 4.292, 17.272], [9.863, 3.827, 12.79], [6.324, 6.688, 12.381], [5.098, 6.357, 13.806], [8.921, 10.716, 13.059], [3.327, 3.073, 18.567], [5.444, 3.724, 16.963], [5.341, 8.838, 17.066], [3.875, 9.272, 15.33], [1.768, 2.408, 14.258], [3.484, 1.547, 16.871], [9.405, 4.654, 14.498], [7.859, 3.645, 14.92], [4.904, 0.917, 16.043], [10.4, 3.099, 18.946], [0.45, 3.603, 15.025], [2.633, 10.207, 17.016]]}, "run_times": ["melt and quench of 2 cells with the learned potential PET-MAD, 64 runs (171 atoms): 2,318 to 5,538 s each on 4 vCPUs (AMD EPYC, Intel Xeon).", "r²SCAN relaxation, 128 runs (171 atoms): 137 to 704 s each on 16 vCPUs (AMD EPYC, Intel Xeon).", "HSE06 single point, 4 runs (171 atoms): 494 to 1,164 s each on 16 vCPUs (AMD EPYC, Intel Xeon)."]}